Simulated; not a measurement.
{"formula": "BaCu2Ga2", "space_group": "C2/c", "property": "orbital make-up of the electronic states", "method": {"name": "r²SCAN, with Löwdin's projections of the states", "program": "our DFT code", "known_error": "In our tests on 61 crystals, our DFT code and VASP agreed within 0.05 eV on a centre and 1 point on a share nine times in ten, but another choice of orbitals often changes a share by 10 to 60% of itself, and typically moves a centre by 0.1 eV, or by 0.3 for an early metal's d and 0.7 for a metal's p."}, "notes": ["Our DFT code projects the states on free atoms' orbitals, made orthogonal by Löwdin's method, and our own script averages over energy, so counts and shares are approximate.", "A shell's centre is the mean energy of the middle 80% of its filled states, over all its element's atoms, and its marks are the means around their 10% and 90% points. Its count includes its share of the bonds, so a formally empty shell has one too.", "Energies are from the Fermi level, and states are counted down to −12 eV, or −17 for Ba 5p, Ga 4s and Ga 4p. A shell may have gaps between its marks, so its centre is a mean and needn't be a level. Weight in a distant band can pull a mark far out, and the centre too.", "Densities of states are of both spins, and are converged to about 5%, except beside narrow peaks and in dips. Those at the Fermi level are averaged over about 0.1 eV, so beside a steep edge they take in its tail.", "The rest of the states lies in shells that aren't named, such as most elements' outer s, or in no orbital, as between the atoms. Most metals' empty p shells aren't projected on, so their neighbours' counts and shares take in part of that weight.", "The empty d shell of Ba is projected on for the shares, and not for the counts.", "The d shell of Ba is wide enough to take in part of the neighbours' states, so its weight at the Fermi level can be too high.", "These states are calculated without spin–orbit coupling, which would split Ba 5p."], "values": {"filled_shells": {"Ba 5p": {"electrons_per_atom": 6.0, "centre_eV": -13.9, "lower_mark_eV": -14.1, "upper_mark_eV": -13.5}, "Cu 3d": {"electrons_per_atom": 9.7, "centre_eV": -3.29, "lower_mark_eV": -4.1, "upper_mark_eV": -2.7}, "Ga 4s": {"electrons_per_atom": 1.3, "centre_eV": -6.45, "lower_mark_eV": -8.9, "upper_mark_eV": -1.9}, "Ga 4p": {"electrons_per_atom": 2.7, "centre_eV": -2.65, "lower_mark_eV": -7.0, "upper_mark_eV": -0.4}}, "states_at_the_fermi_level_per_eV_per_atom": 0.3, "mean_states_per_eV_per_atom_in_ranges_from_the_fermi_level": {"−1.5 to 0 eV": 0.44, "−0.3 to 0 eV": 0.32, "0 to 0.3 eV": 0.38, "0 to 1.5 eV": 0.39}, "shares_at_the_fermi_level_percent": {"Ga 4p": 46, "Ba 5d": 30, "Cu 3d": 9, "Ga 4s": 4, "the rest": 11}, "states_at_the_fermi_level_per_eV_per_atom_of_its_element": {"Ba 5d": 0.44, "Cu 3d": 0.069, "Ga 4s": 0.029, "Ga 4p": 0.34}}, "structure": {"cell": {"a": 10.694, "b": 7.079, "c": 7.756, "beta": 132.47}, "sites": [["Ba", "4e", 0, 0.1089, 0.25], ["Cu", "8f", 0.1851, 0.3252, 0.0687], ["Ga", "8f", 0.1145, 0.4278, 0.7071]], "relaxed_in": "r²SCAN", "starting_structure": "a calculated one from the Alexandria database"}, "ground_state": {"method": "r²SCAN", "program": "our DFT code", "energy_above_hull_meV_per_atom": 36, "magnetic_order": "none"}, "notes_on_the_results": {"notes": ["Within 1.5 eV of the Fermi level the density of states, per eV and atom and averaged over about 0.1 eV, is highest (0.54) at −0.35 eV. Within 1.5 eV of the Fermi level it is lowest (0.27) at −0.10 eV."]}, "run_times": {"this_property": ["Our DFT code, r²SCAN single point with density of states, 2 runs (10 atoms, 7×7×7 k-mesh, 13×13×13 k-mesh for the density of states): 61 s each on 16 vCPUs (AMD EPYC).", "Of these, the runs added for the analysis of the shells (methods run: r²SCAN) used 16 vCPU-minutes.", "Of these, the runs added for the analysis of the Fermi level (methods run: r²SCAN) used 16 vCPU-minutes.", "A calculation may also rest on runs that weren't added for it."]}}